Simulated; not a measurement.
{"formula": "BaCaAg", "space_group": "I4mm", "property": "orbital make-up of the electronic states", "method": {"name": "r²SCAN, with Löwdin's projections of the states", "program": "our DFT code", "known_error": "In our tests on 61 crystals, our DFT code and VASP agreed within 0.05 eV on a centre and 1 point on a share nine times in ten, but another choice of orbitals often changes a share by 10 to 60% of itself, and typically moves a centre by 0.1 eV, or by 0.3 for an early metal's d and 0.7 for a metal's p."}, "notes": ["Our DFT code projects the states on free atoms' orbitals, made orthogonal by Löwdin's method, and our own script averages over energy, so counts and shares are approximate.", "A shell's centre is the mean energy of the middle 80% of its filled states, over all its element's atoms, and its marks are the means around their 10% and 90% points. Its count includes its share of the bonds, so a formally empty shell has one too.", "Energies are from the Fermi level, and states are counted down to −12 eV, or −17 for Ba 5p. A shell may have gaps between its marks, so its centre is a mean and needn't be a level. Weight in a distant band can pull a mark far out, and the centre too.", "Densities of states are of both spins, and are converged to about 5%, except beside narrow peaks and in dips. Those at the Fermi level are averaged over about 0.1 eV, so beside a steep edge they take in its tail.", "The rest of the states lies in shells that aren't named, such as most elements' outer s, or in no orbital, as between the atoms. Most metals' empty p shells aren't projected on, so their neighbours' counts and shares take in part of that weight.", "The empty d shells of Ba and Ca are projected on for the shares, and not for the counts.", "The d shells of Ba and Ca are wide enough to take in part of the neighbours' states, so their weight at the Fermi level can be too high.", "These states are calculated without spin–orbit coupling, which would split Ba 5p."], "structure": {"cell": {"a": 3.931, "c": 14.258}, "sites": [["Ba", "2a", 0, 0, 0], ["Ca", "2a", 0, 0, 0.2619], ["Ag", "2a", 0, 0, 0.6521]], "relaxed_in": "r²SCAN", "starting_structure": "a calculated one from the Alexandria database"}, "values": {"filled_shells": {"Ba 5p": {"electrons_per_atom": 6.0, "centre_eV": -14.46, "lower_mark_eV": -14.8, "upper_mark_eV": -14.2}, "Ag 4d": {"electrons_per_atom": 9.9, "centre_eV": -4.91, "lower_mark_eV": -5.1, "upper_mark_eV": -4.7}}, "states_at_the_fermi_level_per_eV_per_atom": 0.71, "mean_states_per_eV_per_atom_in_ranges_from_the_fermi_level": {"−1.5 to 0 eV": 0.61, "−0.3 to 0 eV": 0.81, "0 to 0.3 eV": 0.81, "0 to 1.5 eV": 1.09}, "shares_at_the_fermi_level_percent": {"Ba 5d": 41, "Ca 3d": 26, "Ag 4d": 1, "the rest": 31}, "states_at_the_fermi_level_per_eV_per_atom_of_its_element": {"Ba 5d": 0.87, "Ca 3d": 0.56, "Ag 4d": 0.028}}, "ground_state": {"method": "r²SCAN", "program": "our DFT code", "energy_above_hull_meV_per_atom": null, "magnetic_order": "ferrimagnetic"}, "notes_on_the_results": {"notes": ["Within 1.5 eV of the Fermi level the density of states, per eV and atom and averaged over about 0.1 eV, is highest (1.75) at +1.40 eV. Within 1.5 eV of the Fermi level it is lowest (0.21) at the lower end of that range.", "The remaining notes are on the crystal's structure and ground state.", "The spin density's absolute value adds up to 0.66 μB per formula unit, and the moments within atomic spheres, without their signs, to 0.07. Before it's relaxed, this state lies 4.9 meV per atom below the one without spin, and 4.8 on a finer k-mesh. DFT often gives a metal weak moments that the real one lacks, so this one's may not be real.", "The energy above the hull has no value, since the competing phases weren't searched for spins that no one atom holds, which could lower them too. Another structure of this formula, one from Alexandria in space group P2_1/c, lies 18 meV per atom below the crystal's state without spin."]}, "run_times": {"this_property": ["Our DFT code, r²SCAN single point with density of states, 2 runs (3 atoms, 9×9×9 k-mesh, 17×17×17 k-mesh for the density of states, spin-polarised): 4.0 to 4.4 min each on 4 vCPUs (Intel Xeon).", "Our DFT code, r²SCAN single point with density of states, 2 runs (3 atoms, 9×9×9 k-mesh, 17×17×17 k-mesh for the density of states, spin-polarised): 74 s to 1.8 min each on 16 vCPUs (Intel Xeon).", "Together these used 83 vCPU-minutes.", "Of these, the runs added for the analysis of the shells (methods run: r²SCAN) used 36 vCPU-minutes.", "Of these, the runs added for the analysis of the Fermi level (methods run: r²SCAN) used 47 vCPU-minutes.", "A calculation may also rest on runs that weren't added for it."]}}